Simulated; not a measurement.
{"formula": "BaLa2In2O7", "space_group": "P4_2/mnm", "property": "point defect", "of": {"defect": "O vacancy", "site": ["O", "8j", 0.3136, 0.3136, 0.29]}, "method": {"name": "r²SCAN supercell at one k-point, searched from several starting structures in PBEsol, corrected for its size, and set against HSE06's band edges", "program": "VASP 6.6.1, with our DFT code for the band edges and the permittivity, and pydefect 0.10.1 for the correction", "known_error": "Seven anion vacancies' levels were 0.6 eV from measured ones on average; formation energies were 0.5 eV off for Schottky and Frenkel pairs, nearly all in halides, and a like calculation of neutral oxygen vacancies was 0.8 eV off."}, "notes": ["The remaining notes are on the crystal's structure and ground state.", "The gap in r²SCAN is typically 20 to 30% too narrow, by our tests."], "caution": "Some of these results are doubtful; see the notes after them.", "values": {"host_band_gap_eV": 4.08, "stable_charges": [2, 1, 0], "further_charges_may_be_stable": true, "transition_levels": [{"charges": "+2/+1", "above_valence_band_eV": 2.79, "below_conduction_band_eV": 1.29}, {"charges": "+1/0", "above_valence_band_eV": 3.3, "below_conduction_band_eV": 0.78}], "formation_energy_with_fermi_level_at_valence_band_top_eV": {"+2": -3.37, "+1": -0.57, "0": 2.73}, "formation_energy_with_fermi_level_in_mid_gap_eV": 0.72, "growth_for_these_energies": {"favours_the_defect": "most", "chemical_potentials_from_elements_at_0_K_eV": {"O": -3.22}, "in_equilibrium_with": ["solid BaLaInO₄ (structure by analogy)", "solid BaIn₄ from the Materials Project", "solid La₂O₃ from the Materials Project"]}, "opposite_growth": {"chemical_potentials_from_elements_at_0_K_eV": {"O": -1.1}, "in_equilibrium_with": ["O₂ gas at 1000 K and 1 bar"], "adds_to_formation_energy_eV": 2.12}, "unpaired_electrons": {"+2": 0, "+1": 1, "0": 0}, "capture_of_a_carrier": {"charge_before": 1, "captures": "hole", "zero_phonon_line_eV": 2.79, "relaxation_energy_eV": 0.82, "mean_phonon_energy_meV": 48, "huang_rhys_factor": 17.1, "classical_barrier_to_nonradiative_capture_eV": 1.19, "emission_peak_if_radiative_eV": 1.97, "emission_width_at_300_K_eV": 0.55}}, "structure": {"cell": {"a": 5.942, "c": 20.798}, "sites": [["Ba", "4f", 0.2421, 0.2421, 0], ["La", "8j", 0.2257, 0.2257, 0.1846], ["In", "8j", 0.2424, 0.2424, 0.3989], ["O", "4e", 0, 0, 0.0914], ["O", "4e", 0, 0, 0.3679], ["O", "4g", 0.2969, 0.7031, 0], ["O", "8h", 0, 0.5, 0.1131], ["O", "8j", 0.3136, 0.3136, 0.29]], "relaxed_in": "r²SCAN", "starting_structure": "a measured one from the Crystallography Open Database"}, "ground_state": {"method": "r²SCAN", "program": "our DFT code", "energy_above_hull_meV_per_atom": 0, "magnetic_order": "none"}, "notes_on_the_results": {"notes": ["Charges from +2 to 0 were calculated, in a supercell of 96 atoms whose images lie 8.4 Å apart. There, at one mean-value k-point, away from Γ, VASP relaxed eight defect structures with PBEsol, and then, with r²SCAN, the best at each charge that the defect held. A relaxation stops, often at its first step in the second functional, once it is predicted to gain under 4 meV more in the first or 8 meV in the second, and that gain is counted. One that runs out of steps may have up to 50 meV left. The size correction (after Kumagai and Oba) uses a static permittivity of 22. Of three sites it is on the one that is lowest at a charge of +2, by 0.32 and 0.42 eV in PBEsol. Its other charges were started only there, and on another site its levels may differ. Of the five sites that O has, only three were calculated.", "Aligned by the mean electrostatic potential, HSE06's valence-band top lies 0.65 eV below r²SCAN's, and its conduction-band bottom 0.17 eV above r²SCAN's, whose gap is 3.27 eV with the supercell's settings. Unless it is said below, a deep level stays put while those edges move, so its depth changes by that edge's shift.", "At a charge of +2, its 3 nearest La (at first 2.31 to 2.52 Å away) move about 0.2 Å outwards, and its nearest In (at first 2.34 Å away) moves about 0.1 Å outwards. At a charge of +1, with one unpaired electron and 51% of the atoms' spin on three La and one In, its 3 nearest La (at first 2.31 to 2.52 Å away) move about 0.15 Å outwards, and its nearest In (at first 2.34 Å away) moves about 0.05 Å outwards. At a charge of 0, its 3 nearest La (at first 2.31 to 2.52 Å away) move about 0.1 Å outwards, and its nearest In (at first 2.34 Å away) moves about 0.25 Å inwards.", "At a charge of +1 the defect can capture a hole from the valence-band top, which frees 2.79 eV. The atoms then move, by 3.3 amu^½ Å in mass-weighted distance, and give 0.82 eV to phonons, so the emission peaks at 1.97 eV. Of that relaxation, 0.19 eV is the correction for the cell's size, mostly for the ions' polarisation beyond it. The motion and its forces are only those within the cell. By the forces that set off that motion, the phonons' mean energy is 48 meV, and so the Huang–Rhys factor is 17. That makes the band 0.47 eV wide at half its height in the cold, and 0.55 eV at 300 K. The two states' parabolas cross 1.2 eV up, which is the classical barrier to capture without light. Any error in HSE06's gap passes into these energies. Stiff modes rule the phonons' mean energy, so the Huang–Rhys factor is a lower bound. The hole is taken from its band's edge, though by this method it first traps itself in this crystal, by 0.32 eV, which would lower the zero-phonon line by as much. In our tests in GaN, this method's emission peaks were 0.15 to 0.9 eV too low.", "No run was made at a negative charge, since the search stops where PBEsol shows no level of the defect's own for more electrons, so such a state isn't ruled out.", "A separate search, for the crystal's neutral vacancies, which our DFT code relaxed from a learned potential's guesses, found this defect lower, with a formation energy at the valence-band top of 0.98 eV at a charge of 0, though perhaps on another site. So a stable charge or a level may be missing or wrong here.", "O₂ is taken as no richer than at 1000 K and 1 bar, and all else is at 0 K. With the Fermi level less than 1.68 eV above the valence-band top its energy is below zero, so it would form until it had pushed the Fermi level back.", "HSE06 often makes so wide a gap too narrow, by a few tenths of an eV or, in the widest, by over 2 eV, so levels may lie further from one edge or both than is given, and one just inside the true gap may be missed. The edges' error also passes into the formation energies of charged states, and of those with a shallow or localised carrier."]}, "run_times": {"this_property": ["Our DFT code, r²SCAN single point (48 atoms, 16 k-points): 24 s on 4 vCPUs (AMD EPYC).", "Our DFT code, HSE06 single point with band energies (48 atoms, 16 k-points, bands at 1 k-point): 5.1 min on 32 vCPUs (AMD EPYC).", "Our DFT code, r²SCAN single point with band energies (48 atoms, 36 k-points, bands at 4 k-points): 16 s on 16 vCPUs (AMD EPYC).", "Our DFT code, r²SCAN DFPT Γ-point phonons, permittivity and Born charges with their ground state (48 atoms, 16 k-points, further k-points of its own for the field's response): 3.8 min on 16 vCPUs (AMD EPYC).", "pydefect, finite-size charge corrections, 10 runs: 3 to 4 s each on 4 vCPUs (AMD EPYC), summing to 33 s.", "Its runs, timed or not, include those on the perfect crystal, and any on an element, but not those behind its hull of competing phases."]}}